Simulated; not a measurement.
{"material": "amorphous SiO₂/largely crystalline HfO₂ with an oxide layer of 75% Gd and 25% In", "family": "dipole layers between amorphous silica and largely crystalline hafnia", "design": {"dopant": "Gd", "codopant": "In", "share": 25}, "added_cations_1e14_per_cm2": {"Gd": 5.44, "In": 1.81}, "method": "Learned potentials made this structure. NEP89 quenched the two films, and PET-MAD relaxed them, and then, with every mass set to 25 u, melted the middle of the stack at 5000 K, held it at 3200 K for 4.5 ps, cooled it to 1400 K in 9 ps and then to 100 K, and relaxed it. r²SCAN in VASP at 420 eV (PAW, Γ point, dipole correction) then relaxed it for up to 12 steps, towards 0.12 eV/Å. Atoms tagged 0 stayed where the potentials put them, and those tagged 2 moved as one body. A threshold shift is the vacuum step of a blank, which is the same stack with a layer of HfO₂, less this stack's. The learned potential is poor for open 4f shells, so it melted Y in place of Gd, and only the DFT relaxation tells the two apart. There Gd is trivalent, with its 4f electrons held in the core, so their levels are left out of the gap. Our DFT code has no PAW file of Eu, Gd or Yb with 4f in the core, so VASP calculated these cells. The undoped ones are our DFT code's.", "check_against_measurements": "This method missed its check: for six elements, differences between mean shifts were 0.32 V off, where 0.25 was allowed and predicting no change gives 0.44. That supports a large change's direction, and not its size. The other quantities are unchecked. Measured with Gd alone, in other stacks: about −0.35 V from a cap of unknown dose, though +0.11 V without the gate's silicon overlayer (Caraveo-Frescas et al., Applied Physics Letters, 2012). No measured shift was compared for In.", "limits": "There is no silicon channel, gate metal or fixed charge, and the layer was put at the interface by hand. The potentials have no explicit long-range electrostatics. PET-MAD's energies favour large dipoles more than r²SCAN's do, so it probably exaggerates differences between layers. The slab's free faces can set its gap. The melt's height is fixed by an assumed volume for each oxide, which the added thickness mostly repeats.", "note": "This is one small glass. Its step scatters from glass to glass by 0.6 to 1.2 V, depending on the layer, so only the mean of many is a prediction. A state's shares are of its weight inside VASP's PAW spheres, and another division would give other shares.", "zero_of_the_shifts": "The blank only adds HfO₂ to HfO₂, which should shift nothing, yet its vacuum step lies 0.26 ± 0.05 V from that of the stack with no layer, for an unknown cause. So the zero of these shifts is unsure by about that much, and those from the blank were mostly more negative than the measured ones.", "threshold_shift_of_all_cells_V": {"mean": -0.324, "standard_error": 0.075, "cells": 127, "mean_from_the_stack_with_no_layer": -0.064}, "r2SCAN": {"vacuum_step_hafnia_less_silica_eV": -1.033, "slab_gap_eV": 3.004, "highest_filled_state_shares": {"O": 0.94, "Si": 0.0, "Hf": 0.06, "Gd": 0.0, "In": 0.0}, "lowest_empty_state_shares": {"O": 0.36, "Si": 0.01, "Hf": 0.13, "Gd": 0.09, "In": 0.41}, "threshold_shift_V": -0.196, "largest_force_left_eV_per_angstrom": 0.588, "dopants": {"Gd": {"effective_coordination_number": 5.68, "oxygen_bond_angstrom": 2.302, "share_of_its_oxygens_on_Si": 0.36, "share_of_its_oxygens_on_Hf": 0.68}, "In": {"effective_coordination_number": 4.35, "oxygen_bond_angstrom": 2.135, "share_of_its_oxygens_on_Si": 0.33, "share_of_its_oxygens_on_Hf": 0.67}}, "Si_O_Si_bridges": 41, "oxygens_on_one_Si": 14, "O_O_bonds": 0}, "structure_from_the_learned_potentials": {"cell_angstrom": [10.5, 10.5, 29.0], "elements": "O Si O O Si Si O O O O O Si O Si O Si O O Si O O O O Si Si O Si O Si O Si O O O Si Si O O Si O O O Si O Si O Si Si Si O O O Si Si O O O Si O O O O O O O Si O O O O O O O O O Hf Hf O O O O O O O O Hf O O O O O O O Hf O O O O O O Hf Hf O O O O Hf O Hf Hf O O O Hf Hf O O O O Hf O O O Hf O Hf O O O Hf Hf Hf O Hf O Hf O Hf Hf Hf Hf O O Hf Gd O O O O O Gd O O In O Gd Gd O Gd In O O O Gd", "tags": "10000011001001100010110110111100101010111001000100110000111000100000101021221112222212211222121221111221111112211112122111212222222222111122111111111111111111111111", "positions_angstrom": [[8.263, 9.473, 9.554], [5.124, 1.172, 6.131], [5.323, 3.706, 8.469], [8.865, 1.651, 5.834], [7.66, 2.62, 6.352], [10.136, 1.412, 6.804], [4.822, 1.379, 12.545], [2.598, 2.762, 14.311], [8.237, 4.099, 6.1], [4.528, 6.225, 8.475], [0.3, 8.772, 12.305], [8.641, 9.618, 7.96], [7.549, 8.554, 5.109], [3.012, 7.473, 13.018], [1.663, 2.239, 9.774], [0.167, 6.698, 8.495], [8.772, 8.165, 7.258], [3.753, 8.69, 8.936], [2.889, 9.995, 9.321], [9.89, 0.076, 7.682], [8.69, 2.913, 12.523], [3.086, 9.141, 13.228], [0.75, 8.021, 7.698], [1.06, 8.183, 10.989], [1.318, 3.112, 13.363], [2.434, 0.303, 7.994], [7.124, 8.804, 10.551], [0.622, 10.341, 18.498], [1.888, 3.735, 10.448], [3.207, 4.398, 9.829], [5.025, 7.752, 8.519], [9.002, 6.321, 5.29], [6.063, 1.825, 10.209], [10.246, 2.674, 7.832], [1.41, 1.204, 18.637], [6.013, 2.256, 8.666], [9.668, 1.687, 10.432], [3.163, 4.462, 7.071], [0.078, 2.609, 9.45], [2.042, 3.77, 12.06], [6.101, 9.934, 11.319], [3.552, 1.296, 5.75], [1.809, 5.321, 6.769], [2.326, 7.28, 11.534], [9.44, 5.14, 6.318], [1.423, 5.681, 8.322], [2.34, 0.419, 6.385], [9.495, 1.589, 12.07], [8.935, 7.883, 5.65], [7.305, 10.165, 7.236], [1.603, 9.469, 10.146], [8.493, 3.239, 15.877], [4.047, 4.688, 8.463], [1.264, 8.144, 6.149], [5.156, 1.198, 7.768], [0.493, 4.634, 6.049], [6.176, 7.904, 9.614], [5.175, 0.774, 11.066], [0.299, 4.123, 10.1], [9.471, 5.82, 7.796], [0.996, 1.225, 5.979], [10.416, 8.448, 5.246], [8.47, 2.115, 18.4], [2.024, 6.709, 5.903], [6.22, 2.295, 5.64], [6.49, 9.203, 6.188], [7.465, 2.416, 7.957], [5.609, 8.139, 7.043], [0.086, 7.243, 10.033], [2.268, 9.375, 5.862], [0.527, 1.688, 12.893], [5.518, 10.246, 5.453], [4.418, 5.044, 23.841], [1.598, 1.965, 20.039], [6.902, 10.293, 22.074], [8.377, 3.294, 23.46], [8.192, 6.849, 18.855], [6.119, 6.513, 18.356], [8.498, 7.213, 16.963], [1.652, 3.29, 22.075], [4.42, 8.542, 23.838], [6.899, 3.294, 22.078], [9.625, 3.302, 21.873], [4.42, 1.543, 23.838], [0.222, 4.088, 14.102], [5.787, 5.044, 22.368], [4.378, 10.295, 21.881], [5.963, 1.449, 14.938], [2.204, 0.441, 15.563], [1.652, 6.79, 22.077], [1.978, 1.538, 23.888], [9.672, 1.546, 23.827], [4.344, 3.516, 15.86], [0.539, 5.041, 22.36], [5.635, 6.118, 15.812], [7.232, 8.545, 23.889], [1.977, 5.038, 23.89], [6.052, 0.468, 17.654], [5.86, 8.335, 20.406], [6.134, 1.545, 20.234], [2.695, 2.302, 16.454], [0.542, 8.539, 22.357], [4.374, 6.796, 21.882], [4.753, 4.932, 19.944], [8.434, 4.801, 19.147], [2.542, 7.898, 19.632], [8.616, 4.077, 14.081], [0.88, 2.332, 17.47], [4.391, 7.126, 19.645], [0.542, 1.54, 22.357], [7.233, 1.542, 23.888], [3.434, 6.257, 17.918], [6.764, 8.367, 14.435], [4.961, 2.865, 14.061], [2.988, 3.684, 20.09], [1.978, 8.542, 23.888], [8.437, 6.066, 14.091], [6.901, 6.793, 22.078], [1.655, 10.291, 22.072], [7.295, 1.518, 16.595], [0.451, 5.267, 17.187], [8.333, 10.475, 16.161], [9.671, 5.046, 23.834], [7.199, 3.141, 19.492], [9.672, 8.542, 23.829], [8.378, 6.792, 23.461], [4.372, 3.299, 21.883], [9.625, 6.794, 21.872], [7.23, 5.043, 23.891], [3.123, 3.289, 23.467], [8.379, 10.292, 23.458], [5.79, 1.543, 22.366], [9.628, 10.294, 21.872], [3.125, 10.29, 23.464], [10.077, 7.442, 19.162], [6.275, 6.413, 14.021], [4.501, 9.116, 15.762], [1.336, 6.605, 18.663], [3.124, 6.789, 23.467], [5.79, 8.544, 22.366], [6.141, 10.086, 19.421], [6.225, 3.428, 17.869], [7.693, 9.01, 18.692], [4.872, 4.925, 17.451], [8.762, 8.808, 13.383], [1.222, 7.86, 17.007], [2.1, 6.814, 14.159], [6.366, 4.252, 13.736], [10.327, 8.788, 14.984], [4.592, 7.016, 13.085], [9.715, 9.181, 17.313], [3.288, 3.53, 18.133], [8.806, 0.279, 12.622], [1.272, 9.955, 13.958], [4.74, 8.896, 18.412], [6.266, 8.272, 16.763], [5.11, 9.821, 13.926], [3.817, 0.415, 10.293], [2.92, 9.304, 17.242], [9.713, 3.711, 17.633], [7.704, 7.918, 11.732], [1.588, 5.032, 20.081], [2.925, 0.935, 17.988], [0.383, 6.593, 15.377]]}, "structure_after_r2SCAN": {"cell_angstrom": [10.5, 10.5, 29.0], "elements": "O Si O O Si Si O O O O O Si O Si O Si O O Si O O O O Si Si O Si O Si O Si O O O Si Si O O Si O O O Si O Si O Si Si Si O O O Si Si O O O Si O O O O O O O Si O O O O O O O O O Hf Hf O O O O O O O O Hf O O O O O O O Hf O O O O O O Hf Hf O O O O Hf O Hf Hf O O O Hf Hf O O O O Hf O O O Hf O Hf O O O Hf Hf Hf O Hf O Hf O Hf Hf Hf Hf O O Hf Gd O O O O O Gd O O In O Gd Gd O Gd In O O O Gd", "tags": "10000011001001100010110110111100101010111001000100110000111000100000101021221112222212211222121221111221111112211112122111212222222222111122111111111111111111111111", "positions_angstrom": [[8.272, 9.43, 9.558], [5.124, 1.172, 6.131], [5.323, 3.706, 8.469], [8.865, 1.651, 5.834], [7.66, 2.62, 6.352], [10.136, 1.412, 6.804], [4.789, 1.403, 12.445], [2.004, 2.868, 14.563], [8.237, 4.099, 6.1], [4.528, 6.225, 8.475], [0.405, 8.732, 12.27], [8.641, 9.618, 7.96], [7.549, 8.554, 5.109], [3.206, 7.294, 12.668], [1.69, 2.229, 9.744], [0.167, 6.698, 8.495], [8.772, 8.165, 7.258], [3.753, 8.69, 8.936], [2.873, 9.981, 9.308], [9.89, 0.076, 7.682], [8.535, 2.953, 12.317], [3.408, 8.958, 12.829], [0.75, 8.021, 7.698], [1.061, 8.136, 10.907], [1.158, 3.202, 13.26], [2.434, 0.303, 7.994], [7.125, 8.776, 10.56], [1.0, 10.108, 18.269], [1.95, 3.696, 10.474], [3.236, 4.389, 9.834], [5.025, 7.752, 8.519], [9.002, 6.321, 5.29], [6.068, 1.81, 10.195], [10.246, 2.674, 7.832], [1.74, 1.011, 18.361], [6.013, 2.256, 8.666], [9.62, 1.705, 10.292], [3.163, 4.462, 7.071], [0.109, 2.63, 9.427], [2.184, 3.698, 12.079], [6.101, 9.919, 11.262], [3.552, 1.296, 5.75], [1.809, 5.321, 6.769], [2.324, 7.155, 11.281], [9.44, 5.14, 6.318], [1.423, 5.681, 8.322], [2.34, 0.419, 6.385], [9.401, 1.65, 11.916], [8.935, 7.883, 5.65], [7.305, 10.165, 7.236], [1.572, 9.447, 10.091], [8.757, 3.149, 15.551], [4.047, 4.688, 8.463], [1.264, 8.144, 6.149], [5.156, 1.198, 7.768], [0.493, 4.634, 6.049], [6.189, 7.877, 9.602], [5.17, 0.729, 11.005], [0.362, 4.115, 10.146], [9.471, 5.82, 7.796], [0.996, 1.225, 5.979], [10.416, 8.448, 5.246], [8.694, 1.937, 18.025], [2.024, 6.709, 5.903], [6.22, 2.295, 5.64], [6.49, 9.203, 6.188], [7.465, 2.416, 7.957], [5.609, 8.139, 7.043], [0.002, 7.244, 10.01], [2.268, 9.375, 5.862], [0.361, 1.878, 12.707], [5.518, 10.246, 5.453], [4.956, 4.826, 23.466], [1.987, 1.736, 19.77], [7.44, 10.075, 21.698], [8.915, 3.075, 23.085], [8.494, 6.642, 18.536], [6.418, 6.285, 17.98], [8.86, 6.965, 16.657], [2.19, 3.072, 21.7], [4.958, 8.324, 23.463], [7.437, 3.076, 21.703], [10.162, 3.084, 21.498], [4.958, 1.325, 23.463], [0.133, 4.406, 13.695], [6.325, 4.826, 21.993], [4.915, 10.077, 21.506], [6.338, 1.51, 14.635], [2.962, 0.36, 15.01], [2.19, 6.572, 21.702], [2.516, 1.32, 23.513], [10.21, 1.327, 23.452], [4.469, 3.459, 15.349], [1.077, 4.822, 21.985], [5.883, 6.031, 15.388], [7.77, 8.326, 23.514], [2.515, 4.82, 23.515], [6.437, 0.198, 17.268], [6.376, 8.054, 20.035], [6.518, 1.344, 19.848], [2.978, 2.171, 16.144], [1.08, 8.321, 21.982], [4.912, 6.577, 21.507], [5.157, 4.696, 19.6], [8.674, 4.6, 18.809], [2.903, 7.656, 19.296], [8.614, 4.169, 13.832], [1.15, 2.091, 17.223], [4.795, 6.879, 19.338], [1.08, 1.321, 21.982], [7.771, 1.324, 23.513], [3.768, 6.048, 17.619], [6.761, 8.442, 14.222], [5.361, 2.887, 13.706], [3.414, 3.456, 19.736], [2.516, 8.323, 23.513], [8.522, 6.164, 13.847], [7.439, 6.575, 21.703], [2.193, 10.073, 21.696], [7.624, 1.361, 16.224], [0.772, 5.051, 16.917], [8.628, 10.312, 15.691], [10.209, 4.828, 23.459], [7.376, 3.006, 19.04], [10.21, 8.324, 23.454], [8.916, 6.573, 23.086], [4.91, 3.08, 21.508], [10.163, 6.576, 21.497], [7.768, 4.825, 23.516], [3.661, 3.071, 23.092], [8.916, 10.074, 23.083], [6.327, 1.324, 21.991], [10.166, 10.076, 21.497], [3.662, 10.071, 23.089], [10.378, 7.167, 18.867], [6.479, 6.546, 13.55], [4.555, 8.727, 15.624], [1.634, 6.345, 18.362], [3.662, 6.571, 23.092], [6.328, 8.326, 21.991], [6.504, 9.875, 19.094], [6.462, 3.245, 17.371], [8.039, 8.801, 18.323], [5.168, 4.82, 16.948], [8.87, 8.97, 13.426], [1.474, 7.631, 16.788], [2.264, 6.856, 13.902], [6.555, 4.376, 13.35], [10.602, 8.72, 14.883], [4.696, 6.673, 12.629], [10.007, 9.015, 17.104], [3.644, 3.348, 17.771], [8.725, 0.309, 12.407], [1.681, 9.545, 13.874], [5.084, 8.706, 18.22], [6.499, 8.078, 16.452], [5.035, 9.924, 14.001], [3.793, 0.407, 10.268], [3.163, 9.027, 17.236], [10.018, 3.497, 17.296], [7.631, 7.882, 11.791], [2.003, 4.79, 19.762], [3.214, 0.744, 17.666], [0.51, 6.434, 15.106]]}, "run_times": ["melt and quench of 2 cells with the learned potential PET-MAD, 64 runs (164 atoms): 2,525 to 8,018 s each on 4 vCPUs (AMD EPYC, Intel Xeon).", "r²SCAN relaxation in VASP, 128 runs (164 atoms): 1,011 to 12,956 s each on 16 vCPUs (AMD EPYC, Intel Xeon).", "HSE06 single point in VASP, 4 runs (164 atoms): 1,352 to 2,880 s each on 16 vCPUs (AMD EPYC)."]}